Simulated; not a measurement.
{"formula": "EuGa2Se2S2", "space_group": "Cccm", "property": "magnetic ground state among collinear orders", "method": {"name": "r²SCAN+rVV10", "program": "dft", "known_error": "On compounds whose moments are Eu's in our tests, it told rightly whether a magnet has a net moment or is an antiferromagnet in 40 of 65, gave a net moment to 25 of the 51 antiferromagnets, and gave moments to all 6 that have no magnetic order. Its competing phases and elements may have used any of our builds. Put on one zero, their energies agreed within 0.13 meV per atom in nine of ten, but about one magnetic run in fifty ended in another state."}, "notes": ["The moments are spins alone, and a site's is that within a sphere whose radius is about 0.4 of its atom's shortest bond.", "r²SCAN can make the volume of a compound of divalent Eu 5% too small.", "r²SCAN puts europium's filled 4f states too high, so the real gap may be much wider than r²SCAN's."], "caution": "Some of these results are doubtful; see the notes after them.", "structure": {"cell": {"a": 6.154, "b": 10.471, "c": 10.572}, "sites": [["Eu", "4a", 0, 0, 0.25], ["Ga", "8l", 0.0061, 0.2648, 0], ["Se", "8k", 0.25, 0.25, 0.3274], ["S", "8l", 0.2276, 0.0846, 0]], "relaxed_in": "r²SCAN+rVV10", "starting_structure": "a calculated one, made by putting other elements into a structure from the Materials Project or the Crystallography Open Database and relaxing it with the learned potential PET-OMat"}, "values": {"magnetic_order": "antiferromagnetic", "kind_of_order_is_decided_in_this_method": false, "net_moment_μB_per_formula_unit": 0.0, "site_moments_μB": {"Eu": [6.89, -6.89]}, "list_of_orders": [{"order": "the ground state's order (spins opposed in all of the Eu–Eu pairs at 5.29 Å and all at 6.07 Å)", "energy_meV_per_magnetic_atom": -0.4}, {"order": "spins opposed in half of the Eu–Eu pairs at 5.29 Å and all at 6.07 Å", "energy_meV_per_magnetic_atom": -0.4}, {"order": "spins opposed in none of the Eu–Eu pairs at 5.29 Å and all at 6.07 Å", "energy_meV_per_magnetic_atom": -0.3}, {"order": "spins opposed in all of the Eu–Eu pairs at 5.29 Å and half at 6.07 Å", "energy_meV_per_magnetic_atom": -0.2}, {"order": "parallel spins", "energy_meV_per_magnetic_atom": 0}]}, "ground_state": {"method": "r²SCAN+rVV10", "program": "dft", "energy_above_hull_meV_per_atom": 17}, "notes_on_the_results": {"notes": ["By their coarse meshes of k-points, the list's energies can be several meV off.", "The lowest orders that were compared lie within 1 meV per magnetic atom of each other, so in this method the crystal would order only below about 10 K, if at all, unless other pairs of spins couple more strongly.", "The magnetic order is undecided, since the lowest states are too close to rank with confidence. One of them has a net moment of 7.0 μB per formula unit, and the values are for another. Spins are opposed in all of the Eu–Eu pairs at 5.29 Å and in all at 6.07 Å. The spins form alternating (011) layers, 3.7 Å apart. The pairs that Se bridges at over 140° are Eu–Se–Eu at 6.07 Å (150°), all opposed.", "This is the lowest state found from nine collinear starts. The list's distances and energies, per Eu, are from rougher runs with fewer k-points, on the structure relaxed from parallel spins. With the full k-points, and relaxed only where that promised a gain, this state lies 0.4 meV per Eu below parallel spins. Relaxing this order promised next to no gain, so its structure is the one to which the parallel start relaxed. The gap depends on the order: in r²SCAN+rVV10 and on the same k-points, another state, with a net moment of 7.0 μB per formula unit, has a gap that is 0.07 eV narrower. The list leaves out further states, from −0.1 up."]}}